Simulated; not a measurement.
{"formula": "NaPbVCl6", "space_group": "P312", "property": "effective masses", "method": {"name": "r²SCAN+U+rVV10 without spin–orbit coupling or phonons, as the bare bands' conductivity masses, averaged over each edge's carriers at 300 K", "program": "The DFT code and BoltzTraP2 26.3.1"}, "notes": ["A carrier's mass is the harmonic mean over directions.", "The distance to the next band is the least at one k-point, among the states within 0.1 eV of the edge.", "Spin–orbit coupling on its heavy atoms can change the masses markedly.", "The moments are held in their order, which a real crystal may have lost at 300 K. Another order, even of nearly the same energy, can halve or double a heavy mass.", "Values are capped at 50 mₑ. A heavier mass is only rough, and the interpolation's noise can make it far too light.", "These masses can depend strongly on the U, and with the same U two codes differed by a quarter in one of our tests. Real carriers in such a crystal may hop as small polarons, which are left out.", "The remaining notes are on the crystal's structure and ground state.", "In our tests on five chlorides and bromides, the gap in r²SCAN with a U was up to 1.5 eV too narrow.", "r²SCAN+U+rVV10 can choose the wrong magnetic order, or give one to a crystal that really has none."], "caution": "Some of these results are doubtful; see the notes after them.", "structure": {"cell": {"a": 6.665, "c": 5.978}, "sites": [["Na", "1a", 0, 0, 0], ["Pb", "1d", "1/3", "2/3", 0.5], ["V", "1e", "2/3", "1/3", 0], ["Cl", "6l", 0.3679, 0.0434, 0.7692]], "relaxed_in": "r²SCAN+U+rVV10 (U = 1 eV on V)", "starting_structure": "a calculated one from the Alexandria database"}, "values": {"electron_mass_mₑ": 19, "electron_masses_by_direction_mₑ": {"in the ab plane": 14, "along c": "over 50"}, "electron_density_of_states_mass_mₑ": 8.1, "effective_density_of_conduction_states_at_300_K_per_cm3": 5.8e+20, "distance_to_the_next_conduction_band_of_its_spin_eV": 1.16, "hole_mass_mₑ": 10, "hole_masses_by_direction_mₑ": {"in the ab plane": 8.4, "along c": 19}, "hole_density_of_states_mass_mₑ": 9.0, "effective_density_of_valence_states_at_300_K_per_cm3": 6.8e+20, "distance_to_the_next_valence_band_of_its_spin_eV": 0.06}, "ground_state": {"method": "r²SCAN+U+rVV10", "program": "dft", "energy_above_hull_meV_per_atom": 44, "magnetic_order": "antiferromagnetic", "kind_of_order_is_decided_in_this_method": false}, "notes_on_the_results": {"notes": ["Electrons: 13.6 mₑ in the ab plane and 110 along c, with a harmonic mean of 19.2. Their density-of-states mass, with all bands and valleys, is 8.13 mₑ. At the edge's own wavevector, the next band of its spin lies 1.22 eV higher. Among the states within 0.1 eV of the edge, that vertical distance falls to about 1.16 eV.", "HSE06 puts a band edge in another valley, so the masses may differ from these.", "The gap of these bands, 1.54 eV, is well under HSE06's, 2.86, but HSE06 can overstate the gaps of such compounds, so either may be the nearer.", "The magnetic cell is twice as large as the crystal's primitive cell. That folds the bands, so the next band can be the same one, brought from another wavevector.", "The remaining notes are on the crystal's structure and ground state.", "The magnetic order is undecided, since the lowest states are too close to rank with confidence.", "The gap depends on the order: in r²SCAN+U+rVV10 and on the same k-points, another state, with a net moment of 2.0 μB per formula unit, has a gap that is 0.22 eV narrower."], "on_the_method": {"known_error": "We have no test on magnets or on bands as narrow as its electrons' and holes', whose masses depend strongly on the functional and the U, and whose real carriers often hop as small polarons."}}, "run_times": {"this_property": ["r²SCAN+U+rVV10 single point with band energies, 5 runs (18 atoms, 144 k-points, spin-polarised): from 12 s (bands at 1 k-point) to 2.1 min (bands at 320 k-points) on 16 vCPUs (Intel Xeon), summing to 5.0 min.", "BoltzTraP2, band interpolation and Boltzmann transport (18 atoms, 8 bands, 51 irreducible k-points): 3 s on 4 vCPUs (AMD EPYC).", "Together these used 81 vCPU-minutes."]}}